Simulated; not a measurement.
{"formula": "SrAg2Zn", "space_group": "Cmcm", "property": "relaxed structure and formation energy", "method": {"name": "r²SCAN", "program": "dft", "known_error": "On alloys and other crystals with few anions or none in our tests, it missed measured formation enthalpies by 0.05 eV per atom and volumes by 1.5% on average. Its competing phases and elements may have used any of our builds. Put on one zero, their energies agreed within 0.13 meV per atom in nine of ten, but about one magnetic run in fifty ended in another state."}, "notes": ["A learned potential took the relaxation's first steps, and DFT finished it. No distortion of lower symmetry was looked for, except any that an order of spins or orbitals brings, so the crystal may be unstable against one.", "The hull is built from a list of measured and predicted phases of these elements, in the same method. Most of those were relaxed by a learned potential and then loosely by DFT, which in a few left the potential's cell as it was.", "In our tests the cohesive energies of 22 transition metals missed by 0.4 eV per atom on average, and a compound carries its elements' errors in proportion.", "The states at the Fermi level are averaged over about 0.1 eV.", "A label such as Ag1 counts that element's sites, in the structure's order.", "The formation energy is relative to fcc Sr (ferromagnetic in r²SCAN, unlike the real metal; the moments lower that metal by about 8 meV per Sr atom), fcc Ag and hcp Zn."], "values": {"formation_energy_eV_per_atom": -0.236, "energy_above_hull_meV_per_atom": 26, "cohesive_energy_eV_per_atom": 2.49, "band_gap_eV": 0.0, "states_at_fermi_level_per_eV_per_atom": 0.37, "unenhanced_sommerfeld_coefficient_mJ_per_K2_per_mol_of_atoms": 0.87, "density_g_per_cm3": 6.47, "volume_Å3_per_atom": 23.67, "magnetic_order": "none", "dimensions_of_bonding": 3, "is_polar": false, "nearest_neighbours_Å": {"Ag–Zn": 2.6, "Sr–Ag": 3.39}, "neighbours": {"Sr": "10 Ag at 3.39 to 3.59 Å and 4 Zn at 3.43 Å", "Ag1": "1 Zn at 2.60 Å, 2 Ag at 2.75 Å and 6 Sr (4 at 3.39 and 2 at 3.54 Å)", "Ag2": "4 Zn (2 at 2.61 and 2 at 2.66 Å), 4 Ag at 3.15 Å and 4 Sr (2 at 3.50 and 2 at 3.59 Å) [distorted cuboctahedron]", "Zn": "5 Ag (1 at 2.60, 2 at 2.61 and 2 at 2.66 Å) and 4 Sr at 3.43 Å"}, "lowest_mixture_of_other_formulas": [{"formula": "SrAg2", "space_group": "Imma", "share_of_atoms": 0.607, "formation_energy_eV_per_atom": -0.287, "structure_is_from": "the Materials Project"}, {"formula": "Sr4Zn51", "space_group": "R-3", "share_of_atoms": 0.218, "formation_energy_eV_per_atom": -0.219, "structure_is_from": "the Materials Project"}, {"formula": "Sr2Ag6Zn3", "space_group": "R-3c", "share_of_atoms": 0.175, "formation_energy_eV_per_atom": -0.226, "structure_is_by_analogy": true}], "energy_above_that_mixture_meV_per_atom": 26}, "structure": {"cell": {"a": 4.372, "b": 19.057, "c": 4.545}, "sites": [["Sr", "4c", 0, 0.1055, 0.25], ["Ag", "4c", 0, 0.4596, 0.25], ["Ag", "4c", 0, 0.7489, 0.25], ["Zn", "4c", 0, 0.3234, 0.25]], "relaxed_in": "r²SCAN", "before_relaxation": {"source": "a calculated one from the Alexandria database", "space_group": "Cmcm", "cell": {"a": 4.226, "b": 19.846, "c": 4.613}, "sites": [["Sr", "4c", 0, 0.1036, 0.25], ["Ag", "4c", 0, 0.4602, 0.25], ["Ag", "4c", 0, 0.7456, 0.25], ["Zn", "4c", 0, 0.3274, 0.25]]}}, "notes_on_the_results": {"notes": ["Another structure of this formula, one from Alexandria in space group Pnma, lies 5 meV per atom above the crystal, which counts as a tie, and its volume is about 6% smaller.", "No lower state came from starting with parallel spins."]}, "run_times": {"relaxation_and_ground_state": ["The learned potential PET-MAD, first guess at the structure, which DFT may not use (8 atoms): 13 s on 4 vCPUs (AMD EPYC).", "r²SCAN single point, 5 runs (8 atoms): from 13 s (160 k-points, light settings) to 34 s (560 k-points) on 4 vCPUs (Intel Xeon), summing to 1.9 min.", "r²SCAN relaxation, 2 runs (8 atoms): 12 s (216 k-points, 7 steps) and 27 s (560 k-points, 5 steps) on 16 vCPUs.", "r²SCAN single point with band energies (8 atoms, 280 k-points, bands at 238 k-points): 6 s on 16 vCPUs (AMD EPYC).", "Together these used 20 vCPU-minutes."]}}